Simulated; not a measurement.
{"formula": "HgGa4Sb4Te", "space_group": "R3m", "property": "point defect", "of": {"defect": "Sb vacancy", "site": ["Sb", "3a", 0, 0, 0.0502]}, "method": {"name": "r²SCAN+rVV10 supercell at one k-point, searched from several starting structures in PBEsol, corrected for its size, and set against HSE06's band edges", "program": "VASP 6.6.1, with our DFT code for the band edges and the permittivity, and pydefect 0.10.1 for the correction", "known_error": "Seven anion vacancies' levels were 0.6 eV from measured ones on average; formation energies were 0.5 eV off for Schottky and Frenkel pairs, nearly all in halides, and a like calculation of neutral oxygen vacancies was 0.8 eV off."}, "notes": ["The remaining notes are on the crystal's structure and ground state.", "Without spin–orbit coupling, a narrow gap in r²SCAN+rVV10 of a compound of Sb, Te, Hg or Tl can be too wide as well as too narrow.", "With spin–orbit coupling a gap in r²SCAN+rVV10 is usually too narrow, so it needn't be nearer the real one than the gap without."], "caution": "Some of these results are doubtful; see the notes after them.", "values": {"host_band_gap_eV": 0.57, "stable_charges": [0, -1], "further_charges_may_be_stable": true, "transition_levels": [{"charges": "0/-1", "above_valence_band_eV": 0.09, "below_conduction_band_eV": 0.48}], "formation_energy_with_fermi_level_at_valence_band_top_eV": {"+1": 1.87, "0": 1.75, "-1": 1.85, "-2": 2.5, "-3": 3.46}, "formation_energy_with_fermi_level_in_mid_gap_eV": 1.56, "growth_for_these_energies": {"favours_the_defect": "most", "chemical_potentials_from_elements_at_0_K_eV": {"Sb": 0.0}, "in_equilibrium_with": ["the phases into which the crystal would decompose, in its place", "elemental Sb"]}, "unpaired_electrons": {"0": 1, "-1": 0}}, "structure": {"cell": {"a": 4.352, "c": 54.059}, "sites": [["Hg", "3a", 0, 0, 0], ["Ga", "3a", 0, 0, 0.196], ["Ga", "3a", 0, 0, 0.3993], ["Ga", "3a", 0, 0, 0.594], ["Ga", "3a", 0, 0, 0.7976], ["Sb", "3a", 0, 0, 0.0502], ["Sb", "3a", 0, 0, 0.245], ["Sb", "3a", 0, 0, 0.4483], ["Sb", "3a", 0, 0, 0.8466], ["Te", "3a", 0, 0, 0.6425]], "relaxed_in": "r²SCAN+rVV10", "starting_structure": "a calculated one, made by putting other elements into a structure from the Materials Project or the Crystallography Open Database and relaxing it with the learned potential PET-OMat"}, "ground_state": {"method": "r²SCAN+rVV10", "program": "our DFT code", "energy_above_hull_meV_per_atom": 15, "magnetic_order": "none"}, "notes_on_the_results": {"notes": ["Charges from +3 to −3 were calculated, in a supercell of 70 atoms whose images lie 11.5 Å apart. There, at one mean-value k-point, away from Γ, VASP relaxed 26 defect structures with PBEsol, and then, with r²SCAN+rVV10, the best at each charge that the defect held. A relaxation stops, often at its first step in the second functional, once it is predicted to gain under 4 meV more in the first or 8 meV in the second, and that gain is counted. One that runs out of steps may have up to 50 meV left. The size correction (after Kumagai and Oba) uses a static permittivity of 15.3 to 15.4 by axis, from our DFT code's perturbation theory with r²SCAN. That functional gives this crystal a direct gap of only 0.22 eV, so the permittivity is a rough one, from a coarse k-mesh that avoids the points of high symmetry. Of three sites it is on the one that is lowest at a charge of +3, by 0.42 and 0.42 eV in PBEsol. Its other charges were started only there, and on another site its levels may differ. Of the four sites that Sb has, only three were calculated.", "Aligned by the mean electrostatic potential, HSE06's valence-band top lies 0.16 eV below r²SCAN+rVV10's, and its conduction-band bottom 0.22 eV above r²SCAN+rVV10's, whose gap is 0.20 eV with the supercell's settings. Spin–orbit coupling is left out, and may narrow that gap by up to a few tenths of an eV. Unless it is said below, a deep level stays put while those edges move, so its depth changes by that edge's shift.", "No positive state was found to be stable in the gap (though the crossing (+1/0) lies only 0.12 eV inside the valence band).", "At a charge of 0, with one unpaired electron and 49% of the atoms' spin on two Ga and one Hg, one Hg atom nearby moves 3.1 Å, into the empty site, and then has 3 Ga at 2.65 to 2.76 Å. At a charge of −1, one Hg atom nearby moves 3.0 Å, into the empty site, and then has 3 Ga at 2.53 to 2.72 Å.", "These energies put the crystal 15 meV per atom above its competing phases of other formulas, which is within the functional's error, so it is taken as level with them, which narrows the chemical potentials' range or fixes them.", "With the Fermi level at the valence-band top, Te on Sb's site and a distant vacancy of Te together cost 0.6 eV less, so there this vacancy may turn into such a pair.", "With the Fermi level at the valence-band top, the formation energy is 3.23 eV at a charge of +3 and 3.13 eV at +2. By these runs those charges are never stable, and in a larger cell the defect may not keep them.", "At a charge of 0 and −1 it has in effect become Hg on Sb's site beside a vacancy of Hg. No barrier to that change was calculated, so a plain vacancy may persist, with other levels. Only the nearest neighbours are listed, so longer bonds may be left out."]}, "run_times": {"this_property": ["Our DFT code, r²SCAN single point, 2 runs (10 atoms): 8 s (49 k-points) and 14 s (169 k-points) on 4 vCPUs (AMD EPYC).", "Our DFT code, r²SCAN single point with band energies, 3 runs (10 atoms, 100 k-points): from 12 s (bands at 3 k-points) to 18 s (bands at 55 k-points) on 4 vCPUs (AMD EPYC), summing to 47 s.", "Our DFT code, HSE06 single point with band energies, 2 runs (10 atoms, 64 k-points, bands at 3 k-points): 2.3 to 2.4 min each on 16 vCPUs (AMD EPYC).", "Our DFT code, r²SCAN single point with band energies (10 atoms, 100 k-points, bands at 4 k-points): 12 s on 4 vCPUs (Intel Xeon 6975P-C).", "Our DFT code, r²SCAN DFPT permittivity and Born charges with their ground state (10 atoms, 25 k-points): 5.8 min on 4 vCPUs (AMD EPYC 9R45).", "Our DFT code, r²SCAN DFPT Γ-point phonons with their ground state (10 atoms, 25 k-points): 52 min on 4 vCPUs (Intel Xeon 6975P-C).", "pydefect, finite-size charge corrections, 28 runs: 2 to 3 s each on 4 vCPUs (AMD EPYC), summing to 72 s.", "Its runs, timed or not, include those on the perfect crystal, and any on an element, but not those behind its hull of competing phases."]}}